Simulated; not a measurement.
{"formula": "CaIrSn", "space_group": "Pnma", "property": "relaxed structure and formation energy", "method": {"name": "r²SCAN", "program": "our DFT code", "known_error": "On alloys and other crystals with few anions or none in our tests, it missed measured formation enthalpies by 0.05 eV per atom and volumes by 1.5% on average. Its competing phases and elements may have used any of our builds. Put on one zero, their energies agreed within 0.13 meV per atom in nine of ten, but about one magnetic run in fifty ended in another state."}, "notes": ["A learned potential took the relaxation's first steps, and DFT finished it. No distortion of lower symmetry was looked for, except any that an order of spins or orbitals brings, so the crystal may be unstable against one.", "The values with spin–orbit coupling rest on a further run, with no atom moved. All the others leave it out. In our tests on six compounds, our DFT code and VASP differed by 0.01 eV per atom on average in the coupling's effect on the formation energy.", "The hull is built from a list of measured and predicted phases of these elements, in the same method. Most of those were relaxed by a learned potential and then loosely by DFT, which in a few left the potential's cell as it was.", "In our tests the cohesive energies of 22 transition metals missed by 0.4 eV per atom on average, and a compound carries its elements' errors in proportion.", "The states at the Fermi level are averaged over about 0.1 eV.", "The formation energy is relative to fcc Ca, fcc Ir and grey Sn.", "Our list of phases has no other structure of this formula, so none was compared.", "r²SCAN puts grey tin, the reference for Sn, about 0.1 eV per atom too far below white tin, the metal (against the real difference in Mehl et al., arXiv:2010.07168). So a metal's formation energy can be about 0.1 eV too high for each Sn atom, as our fit to measured intermetallics also finds, with a wide scatter. That changes its energy above the hull only where elemental Sn is a competing phase."], "structure": {"cell": {"a": 7.299, "b": 4.503, "c": 7.937}, "sites": [["Ca", "4c", 0.0198, 0.25, 0.1807], ["Ir", "4c", 0.288, 0.25, 0.8905], ["Sn", "4c", 0.1607, 0.25, 0.5735]], "relaxed_in": "r²SCAN", "before_relaxation": {"source": "a calculated one from the Open Quantum Materials Database", "space_group": "Pnma", "cell": {"a": 7.311, "b": 4.53, "c": 8.021}, "sites": [["Ca", "4c", 0.0208, 0.25, 0.1805], ["Ir", "4c", 0.2855, 0.25, 0.8893], ["Sn", "4c", 0.1603, 0.25, 0.5718]]}}, "values": {"formation_energy_eV_per_atom": -0.64, "energy_above_hull_meV_per_atom": 1, "cohesive_energy_eV_per_atom": 4.8, "band_gap_eV": 0.0, "states_at_fermi_level_per_eV_per_atom": 0.52, "unenhanced_sommerfeld_coefficient_mJ_per_K2_per_mol_of_atoms": 1.23, "density_g_per_cm3": 8.94, "volume_Å3_per_atom": 21.74, "magnetic_order": "none", "formation_energy_with_spin_orbit_eV_per_atom": -0.62, "band_gap_with_spin_orbit_eV": 0.0, "states_at_fermi_level_with_spin_orbit_per_eV_per_atom": 0.55, "dimensions_of_bonding": 3, "is_polar": false, "nearest_neighbours_Å": {"Ir–Sn": 2.68, "Ca–Ir": 3.02}, "neighbours": {"Ca": "5 Ir (1 at 3.02, 2 at 3.13 and 2 at 3.23 Å), 6 Sn at 3.26 to 3.35 Å and 2 Ca at 3.66 Å", "Ir": "4 Sn (1 at 2.68, 2 at 2.70 and 1 at 2.74 Å) and 5 Ca (1 at 3.02, 2 at 3.13 and 2 at 3.23 Å)", "Sn": "4 Ir (1 at 2.68, 2 at 2.70 and 1 at 2.74 Å) and 6 Ca at 3.26 to 3.35 Å"}, "shortest_distances_of_other_pairs_Å": {"Sn–Sn": 3.45}, "lowest_mixture_of_other_formulas": [{"formula": "Ca2Ir2Sn", "space_group": "C2/c", "share_of_atoms": 0.556, "formation_energy_eV_per_atom": -0.651, "structure_is_by_analogy": true}, {"formula": "CaIrSn2", "space_group": "Cmcm", "share_of_atoms": 0.444, "formation_energy_eV_per_atom": -0.629, "structure_is_from": "the Materials Project"}], "energy_above_that_mixture_meV_per_atom": 1}, "notes_on_the_results": {"notes": ["The relaxed crystal is itself among the listed phases, one from OQMD.", "No lower state came from starting with parallel or opposed spins."]}, "run_times": {"relaxation_and_ground_state": ["The learned potential PET-MAD, first guess at the structure, which DFT may not use (12 atoms): 13 s on 4 vCPUs (AMD EPYC).", "Our DFT code, r²SCAN single point, 11 runs: from 12 s (12 atoms, 128 k-points, light settings) to 89 s (24 atoms, 64 k-points, spin-polarised, light settings) on 4 vCPUs (Intel Xeon), summing to 8.1 min.", "Our DFT code, r²SCAN relaxation (12 atoms, 144 k-points, 5 steps): 34 s on 4 vCPUs (Intel Xeon 6975P-C).", "Our DFT code, r²SCAN single point with band energies (12 atoms, 168 k-points, bands at 170 k-points): 48 s on 4 vCPUs (Intel Xeon 6975P-C).", "Our DFT code, r²SCAN single point with density of states (12 atoms, 64 k-points, 512-point k-mesh for the density of states): 38 s on 4 vCPUs (Intel Xeon Platinum 8259CL).", "Our DFT code, r²SCAN+SOC single point with density of states (12 atoms, 64 k-points, 512-point k-mesh for the density of states): 1.9 min on 4 vCPUs (Intel Xeon 6975P-C).", "Together these used 49 vCPU-minutes."]}}